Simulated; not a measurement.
{"formula": "Ba2PdPt3", "space_group": "R-3m", "property": "plasma frequency and Fermi velocity", "method": {"name": "r²SCAN", "program": "The DFT code and BoltzTraP2 26.3.1", "known_error": "In our tests on 28 metals, its plasma frequencies missed the measured ones by 13% in the median and were mostly too high, most of all in the magnets Fe and FeSn, at 1.7 and 2.6 times the measured."}, "notes": ["BoltzTraP2 interpolated the bands from 1156 irreducible k-points. The sums over the Fermi surface are at 300 K, without spin–orbit coupling. The plasma frequency is Drude's, unscreened. All electrons are taken to have one mean free path λ, which isn't calculated. Correlations that make electrons heavier are left out."], "values": {"plasma_frequency_eV": 2.47, "rms_fermi_velocity_1e5_m_per_s": 4.23, "resistivity_times_mean_free_path_1e-16_ohm_m2": 37.2, "lowest_plasma_frequency_eV": 1.81, "highest_plasma_frequency_eV": 2.74, "resistivity_times_mean_free_path_along_best_axis_1e-16_ohm_m2": 31.4, "resistivity_times_mean_free_path_along_worst_axis_1e-16_ohm_m2": 58.5}, "structure": {"cell": {"a": 5.615, "c": 14.047}, "sites": [["Ba", "6c", 0, 0, 0.376], ["Pd", "3a", 0, 0, 0], ["Pt", "9d", 0.5, 0, 0.5]], "relaxed_in": "r²SCAN", "starting_structure": "a calculated one from the Alexandria database"}, "ground_state": {"method": "r²SCAN", "program": "dft", "energy_above_hull_meV_per_atom": 0, "magnetic_order": "none"}, "notes_on_the_results": {"notes": ["The plasma frequency is 2.74 eV in the ab plane and 1.81 along c, with a root mean square of 2.47. On their own k-mesh, these sums have 0.28 states per eV and atom at the Fermi level.", "The resistivity times λ is 31.4 × 10⁻¹⁶ Ω m² in the ab plane and 58.5 along c, with a harmonic mean of 37.2."]}, "run_times": {"this_property": ["r²SCAN single point with band energies, 2 runs (6 atoms, 7×7×7 k-mesh): 15 s (bands at 189 k-points) and 18 s (bands at 85 k-points) on 4 vCPUs (AMD EPYC).", "r²SCAN single point with band energies, 5 runs (6 atoms, 7×7×7 k-mesh): from 10 s (bands at 320 k-points) to 15 s (bands at 489 k-points) on 16 vCPUs, summing to 66 s.", "BoltzTraP2, band interpolation and Boltzmann transport, 4 runs (6 atoms, 6 bands): from 4 s (189 irreducible k-points) to 19 s (1,156 irreducible k-points) on 4 vCPUs (Intel Xeon), summing to 37 s.", "Together these used 22 vCPU-minutes."]}}